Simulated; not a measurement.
{"formula": "KLiPO3F·H2O", "space_group": "P2_1/c", "property": "phonon spectrum", "method": {"name": "harmonic phonons by finite displacements in r²SCAN", "program": "The DFT code for the forces and phonopy 4.13 for the interpolation, with our own scripts for the force constants and sums", "known_error": "In our tests of r²SCAN on insulators without moments, the highest optical frequency at Γ, without any longitudinal shift, was typically 1.3% from the measured one (91 crystals) and the entropy at 298 K 1.2% (62), with nine in ten within about 6 and 4%, but one soft polar mode was 30% too low."}, "notes": ["The force constants are from frozen waves at 8 distinct wavevectors, on a superlattice that is at least 10 Å across.", "The LO–TO splitting is from Born charges and ε∞ found by perturbation theory with r²SCAN.", "The optical frequencies at Γ are without the shift of the longitudinal modes.", "The sums over the modes are given whether or not the crystal survives to each temperature, and leave out anharmonicity and thermal expansion.", "An instability between the calculated wavevectors could be missed, as could a weak one to a uniform strain.", "The Debye temperature is that of a Debye spectrum with the same mean frequency, and can lie far from the usual one, which rests on the sound waves.", "The dispersion's lines are in the reciprocal axes of the conventional cell, and run from Γ up to the wave that doubles the primitive cell. A point with * is interpolated, which is least sure for the lowest branches, and can make a real mode imaginary. At ζ = 0 the longitudinal modes have their shift for that direction. Only the lowest and the highest modes are listed, and … stands for the rest.", "Wavevectors q are in the reciprocal axes of the conventional cell.", "The remaining notes are on the crystal's structure and ground state.", "The gap in r²SCAN is typically 20 to 30% too narrow, by our tests."], "structure": {"cell": {"a": 5.392, "b": 7.406, "c": 12.427, "beta": 108.9}, "sites": [["K", "4e", 0.1637, 0.2232, 0.3436], ["Li", "4e", 0.3193, 0.0406, 0.6371], ["H", "4e", 0.3607, 0.5945, 0.6586], ["H", "4e", 0.456, 0.1038, 0.1581], ["P", "4e", 0.2418, 0.727, 0.9492], ["O", "4e", 0.019, 0.6245, 0.8671], ["O", "4e", 0.2694, 0.704, 0.0739], ["O", "4e", 0.4452, 0.005, 0.209], ["O", "4e", 0.5008, 0.7118, 0.9265], ["F", "4e", 0.1633, 0.5647, 0.4241]], "relaxed_in": "r²SCAN", "starting_structure": "a calculated one from the Materials Project"}, "values": {"has_imaginary_modes": false, "highest_frequency_cm-1": 3493, "optical_frequencies_at_gamma_cm-1": [53, 63, 64, 66, 72, 77, 83, 89, 97, 99, 100, 100, 110, 111, 117, 121, 122, 127, 127, 129, 135, 138, 144, 147, 147, 152, 153, 159, 160, 163, 166, 167, 170, 176, 185, 186, 193, 204, 209, 217, 222, 228, 241, 245, 249, 350, 360, 368, 370, 381, 382, 387, 391, 418, 423, 424, 439, 459, 461, 462, 463, 467, 470, 478, 489, 527, 528, 530, 531, 544, 546, 553, 555, 564, 569, 570, 573, 656, 658, 709, 710, 742, 751, 753, 755, 767, 771, 787, 796, 807, 811, 812, 813, 1007, 1007, 1012, 1013, 1120, 1124, 1130, 1142, 1163, 1168, 1171, 1216, 1675, 1684, 1694, 1698, 3397, 3402, 3406, 3411, 3448, 3460, 3460, 3462], "highest_longitudinal_frequency_at_gamma_cm-1": 3493, "frequencies_at_zone_boundary_cm-1": {"q = (0, 0, 1/2)": [31, 31, 41, 41, 68, 68, 73, 73, 79, 79, 90, 90, 93, 93, 101, 101, 117, 117, 124, 124, 127, 127, 134, 134, 140, 140, 144, 144, 154, 154, 157, 157, 169, 169, 170, 170, 178, 178, 194, 194, 208, 208, 221, 221, 240, 240, 255, 255, 354, 354, 370, 370, 381, 381, 392, 392, 421, 421, 434, 434, 459, 459, 465, 465, 473, 473, 489, 489, 528, 528, 530, 530, 546, 546, 555, 555, 570, 570, 571, 571, 657, 657, 710, 710, 746, 746, 754, 754, 771, 771, 792, 792, 808, 808, 813, 813, 1008, 1008, 1013, 1013, 1122, 1122, 1140, 1140, 1165, 1165, 1218, 1218, 1682, 1682, 1696, 1696, 3399, 3399, 3415, 3415, 3453, 3453, 3469, 3469], "q = (0, 1/2, 0)": [38, 38, 60, 60, 65, 65, 80, 80, 84, 84, 96, 96, 102, 102, 108, 108, 120, 120, 124, 124, 130, 130, 138, 138, 141, 141, 141, 141, 145, 145, 157, 157, 160, 160, 170, 170, 178, 178, 184, 184, 214, 214, 225, 225, 237, 237, 246, 246, 355, 355, 370, 370, 381, 381, 388, 388, 420, 420, 434, 434, 454, 454, 461, 461, 474, 474, 482, 482, 530, 530, 540, 540, 544, 544, 551, 551, 568, 568, 576, 576, 687, 687, 698, 698, 747, 747, 769, 769, 773, 773, 794, 794, 810, 810, 820, 820, 1011, 1011, 1016, 1016, 1126, 1126, 1136, 1136, 1161, 1161, 1193, 1193, 1684, 1684, 1690, 1690, 3400, 3400, 3408, 3408, 3452, 3452, 3486, 3486], "q = (0, 1/2, 1/2)": [39, 39, 60, 60, 60, 60, 75, 75, 85, 85, 98, 98, 108, 108, 110, 110, 119, 119, 124, 124, 133, 133, 134, 134, 140, 140, 145, 145, 147, 147, 153, 153, 157, 157, 163, 163, 180, 180, 188, 188, 217, 217, 223, 223, 239, 239, 246, 246, 356, 356, 370, 370, 381, 381, 387, 387, 420, 420, 434, 434, 456, 456, 458, 458, 475, 475, 481, 481, 530, 530, 540, 540, 544, 544, 551, 551, 569, 569, 576, 576, 690, 690, 695, 695, 748, 748, 764, 764, 782, 782, 787, 787, 810, 810, 817, 817, 1012, 1012, 1013, 1013, 1131, 1131, 1134, 1134, 1164, 1164, 1193, 1193, 1684, 1684, 1690, 1690, 3400, 3400, 3408, 3408, 3452, 3452, 3485, 3485], "q = (1/2, 0, 1/2)": [55, 55, 68, 68, 78, 78, 80, 80, 91, 91, 100, 100, 106, 106, 109, 109, 122, 122, 124, 124, 128, 128, 133, 133, 143, 143, 148, 148, 151, 151, 161, 161, 166, 166, 175, 175, 180, 180, 181, 181, 213, 213, 219, 219, 228, 228, 237, 237, 349, 349, 372, 372, 381, 381, 407, 407, 412, 412, 435, 435, 448, 448, 459, 459, 476, 476, 480, 480, 523, 523, 536, 536, 554, 554, 555, 555, 567, 567, 575, 575, 657, 657, 712, 712, 738, 738, 756, 756, 766, 766, 787, 787, 824, 824, 837, 837, 1012, 1012, 1016, 1016, 1128, 1128, 1144, 1144, 1191, 1191, 1198, 1198, 1678, 1678, 1695, 1695, 3399, 3399, 3406, 3406, 3451, 3451, 3459, 3459], "q = (1/2, 0, 0)": [57, 58, 59, 69, 70, 79, 81, 87, 89, 94, 99, 100, 104, 106, 114, 117, 117, 118, 121, 127, 127, 129, 130, 135, 142, 146, 148, 150, 151, 151, 154, 160, 166, 167, 171, 174, 179, 179, 182, 185, 208, 214, 215, 220, 229, 232, 238, 239, 344, 354, 370, 373, 381, 381, 401, 410, 414, 415, 433, 435, 448, 452, 453, 455, 477, 479, 480, 482, 523, 524, 533, 539, 552, 553, 555, 557, 567, 571, 573, 574, 656, 658, 709, 715, 737, 740, 753, 756, 767, 771, 781, 791, 822, 831, 832, 838, 1012, 1013, 1015, 1016, 1126, 1130, 1136, 1150, 1188, 1192, 1195, 1204, 1677, 1678, 1695, 1695, 3398, 3400, 3404, 3407, 3450, 3454, 3456, 3461], "q = (1/2, 1/2, 0)": [65, 65, 75, 75, 85, 85, 92, 92, 96, 96, 100, 100, 108, 108, 117, 117, 120, 120, 123, 123, 124, 124, 136, 136, 140, 140, 145, 145, 146, 146, 160, 160, 163, 163, 165, 165, 177, 177, 186, 186, 211, 211, 222, 222, 232, 232, 233, 233, 352, 352, 372, 372, 381, 381, 404, 404, 413, 413, 434, 434, 446, 446, 454, 454, 470, 470, 492, 492, 523, 523, 534, 534, 547, 547, 556, 556, 563, 563, 581, 581, 686, 686, 691, 691, 740, 740, 750, 750, 772, 772, 787, 787, 827, 827, 837, 837, 1013, 1013, 1015, 1015, 1131, 1131, 1145, 1145, 1183, 1183, 1194, 1194, 1686, 1686, 1686, 1686, 3400, 3400, 3405, 3405, 3454, 3454, 3462, 3462], "q = (1/2, 1/2, 1/2)": [66, 66, 68, 68, 88, 88, 93, 93, 97, 97, 101, 101, 110, 110, 114, 114, 121, 121, 125, 125, 126, 126, 136, 136, 141, 141, 142, 142, 150, 150, 156, 156, 161, 161, 163, 163, 176, 176, 190, 190, 210, 210, 221, 221, 232, 232, 234, 234, 352, 352, 372, 372, 381, 381, 403, 403, 414, 414, 433, 433, 447, 447, 452, 452, 478, 478, 485, 485, 524, 524, 534, 534, 547, 547, 556, 556, 564, 564, 580, 580, 688, 688, 689, 689, 741, 741, 749, 749, 773, 773, 787, 787, 827, 827, 838, 838, 1013, 1013, 1015, 1015, 1136, 1136, 1140, 1140, 1186, 1186, 1190, 1190, 1686, 1686, 1686, 1686, 3400, 3400, 3405, 3405, 3454, 3454, 3462, 3462]}, "dispersion_cm-1": {"(ζ, 0, 0)": {"ζ = 0": [0, 0, 0, 53, 63, 64, 66, 72, 77, 83, 89, 97, 99, 100, 100, 110, 111, "…", 3411, 3448, 3460, 3462, 3466], "ζ = 1/4*": [32, 47, 55, 68, 68, 76, 78, 82, 82, 87, 88, 95, 101, 101, 105, "…", 3411, 3449, 3457, 3459, 3463], "ζ = 1/2": [57, 59, 59, 69, 70, 79, 81, 87, 89, 94, 99, 100, 104, 106, 114, "…", 3407, 3450, 3454, 3456, 3461]}, "(0, ζ, 0)": {"ζ = 0": [0, 0, 0, 53, 63, 64, 66, 72, 77, 83, 89, 99, 100, 100, 104, 110, 111, "…", 3411, 3448, 3461, 3462, 3493], "ζ = 1/4*": [21, 34, 49, 52, 63, 67, 70, 79, 81, 86, 88, 91, 100, 102, 105, "…", 3409, 3450, 3454, 3474, 3491], "ζ = 1/2": [38, 38, 60, 60, 65, 65, 80, 80, 84, 84, 96, 96, 102, 102, 109, 109, 120, 120, 124, 124, 130, 130, 138, 138, 141, 141, 141, 141, 145, 145, "…", 1690, 1690, 3400, 3400, 3408, 3408, 3452, 3452, 3486, 3486]}, "(0, 0, ζ)": {"ζ = 0": [0, 0, 0, 53, 63, 64, 68, 72, 77, 83, 89, 97, 99, 100, 100, 110, 111, "…", 3419, 3448, 3460, 3462, 3471], "ζ = 1/4*": [16, 21, 38, 46, 57, 66, 69, 79, 80, 83, 86, 89, 98, 99, 102, "…", 3418, 3450, 3457, 3465, 3471], "ζ = 1/2": [31, 31, 41, 41, 68, 68, 73, 73, 79, 79, 90, 90, 93, 93, 101, 101, 117, 117, 124, 124, 127, 127, 134, 134, 140, 140, 144, 144, 154, 154, "…", 1696, 1696, 3399, 3399, 3415, 3415, 3453, 3453, 3469, 3469]}}, "density_of_states": {"bin_width_cm-1": 200, "percent_of_modes": [33, 13, 21, 10, 3, 9, 1, 0, 3, 0, 0, 0, 0, 0, 0, 0, 1, 6]}, "mean_frequency_cm-1": 679, "mean_frequency_by_element_cm-1": {"K": 123, "Li": 435, "H": 1712, "P": 635, "O": 460, "F": 333}, "debye_temperature_of_the_mean_frequency_K": 1303, "widest_gap_cm-1": 1699, "branch_groups": [{"branches": 40, "range_cm-1": [0, 198], "kinetic_energy_percent": {"O": 44, "K": 29, "F": 15}}, {"branches": 8, "range_cm-1": [204, 266], "kinetic_energy_percent": {"O": 74}}, {"branches": 2, "range_cm-1": [344, 360], "kinetic_energy_percent": {"O": 37, "Li": 33, "F": 27}}, {"branches": 18, "range_cm-1": [368, 492], "kinetic_energy_percent": {"Li": 46, "O": 41}}, {"branches": 12, "range_cm-1": [523, 584], "kinetic_energy_percent": {"O": 56, "P": 16, "F": 13, "Li": 12}}, {"branches": 4, "range_cm-1": [656, 716], "kinetic_energy_percent": {"H": 87}}, {"branches": 8, "range_cm-1": [737, 796], "kinetic_energy_percent": {"H": 58, "F": 20, "P": 17}}, {"branches": 4, "range_cm-1": [807, 840], "kinetic_energy_percent": {"H": 73}}, {"branches": 4, "range_cm-1": [1007, 1020], "kinetic_energy_percent": {"O": 86, "P": 11}}, {"branches": 8, "range_cm-1": [1120, 1226], "kinetic_energy_percent": {"O": 55, "P": 44}}, {"branches": 4, "range_cm-1": [1675, 1698], "kinetic_energy_percent": {"H": 94}}, {"branches": 4, "range_cm-1": [3397, 3425], "kinetic_energy_percent": {"H": 95}}, {"branches": 4, "range_cm-1": [3448, 3493], "kinetic_energy_percent": {"H": 94}}], "zero_point_energy_meV_per_atom": 126.3, "vibrational_free_energy_meV_per_atom": {"50 K": 126, "100 K": 124, "200 K": 115, "298 K": 99, "600 K": 22, "1000 K": -129}, "vibrational_entropy_J_per_K_mol_atoms": {"50 K": 1.7, "100 K": 5.5, "200 K": 12.4, "298 K": 18.0, "600 K": 30.5, "1000 K": 41.4}, "isochoric_heat_capacity_J_per_K_mol_atoms": {"50 K": 3.6, "100 K": 7.6, "200 K": 12.4, "298 K": 15.5, "600 K": 20.1, "1000 K": 22.2}, "isochoric_specific_heat_at_298_K_J_per_g_K": 0.958, "mean_on_site_force_constant_N_per_m": {"K": 41, "Li": 83, "H": 262, "P": 1064, "O": 402, "F": 195}, "rms_displacement_along_one_axis_at_298_K_Å": {"K": 0.142, "Li": 0.129, "H": 0.18, "P": 0.108, "O": 0.138, "F": 0.157}, "rms_displacement_along_one_axis_at_0_K_Å": {"K": 0.064, "Li": 0.082, "H": 0.137, "P": 0.048, "O": 0.07, "F": 0.073}, "rms_displacement_by_axis_at_298_K_Å": {"K": {"a": 0.147, "b": 0.143, "c": 0.141}, "Li": {"a": 0.127, "b": 0.132, "c": 0.126}, "H": {"a": 0.191, "b": 0.18, "c": 0.172}, "P": {"a": 0.111, "b": 0.103, "c": 0.108}, "O": {"a": 0.143, "b": 0.144, "c": 0.129}, "F": {"a": 0.167, "b": 0.115, "c": 0.174}}}, "ground_state": {"method": "r²SCAN", "program": "dft", "energy_above_hull_meV_per_atom": 36, "magnetic_order": "none"}, "notes_on_the_results": {"notes": ["The zone's boundary is listed only where a wave doubles the cell. The softest mode there has 39% of its kinetic energy on O, 25% on K, 19% on P and 12% on F, and moves the atoms mostly along a."]}, "run_times": {"this_property": ["r²SCAN single point, 273 runs: from 8 s (40 atoms, 32 k-points) to 48 s (80 atoms, 16 k-points) on 16 vCPUs, summing to 2.1 h.", "r²SCAN DFPT permittivity and Born charges with their ground state (40 atoms, 24 k-points, further k-points of its own for the field's response): 31 s on 16 vCPUs (Intel Xeon).", "phonopy, phonon spectrum and thermal properties from given force constants (40 atoms): 12 s on 4 vCPUs (AMD EPYC).", "phonopy, phonon density of states from given force constants (40 atoms): 5 s on 4 vCPUs (AMD EPYC).", "phonopy, phonon dispersion from given force constants (40 atoms): 2 s on 4 vCPUs (AMD EPYC).", "Together these used 33 vCPU-hours."]}}